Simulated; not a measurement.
{"formula": "Cd(OH)2", "space_group": "P-3m1", "property": "orbital make-up of the electronic states", "method": {"name": "r²SCAN+rVV10, with Löwdin's projections of the states", "program": "our DFT code", "known_error": "In our tests on 61 crystals, our DFT code and VASP agreed within 0.05 eV on a centre and 1 point on a share nine times in ten, but another choice of orbitals often changes a share by 10 to 60% of itself, and typically moves a centre by 0.1 eV, or by 0.3 for an early metal's d and 0.7 for a metal's p."}, "notes": ["Our DFT code projects the states on free atoms' orbitals, made orthogonal by Löwdin's method, and our own script averages over energy, so counts and shares are approximate.", "A shell's centre is the mean energy of the middle 80% of its filled states, over all its element's atoms, and its marks are the means around their 10% and 90% points. Its count includes its share of the bonds, so a formally empty shell has one too.", "What a shell has below the lowest energy that is counted, as in the 2s bands of N, O and F, is left out, so its count can be short.", "In our tests against measurement (in arXiv:1505.05245 and arXiv:2007.11150), r²SCAN put the d states of Zn and Cd 1.6 to 3.2 eV too high.", "Energies are from the valence-band top, and states are counted down to −12 eV, or −17 for Cd 4d. A shell may have gaps between its marks, so its centre is a mean and needn't be a level. Weight in a distant band can pull a mark far out, and the centre too.", "The shares of the highest filled and the lowest empty state are means over any states that are degenerate with them. Those within 0.3 eV can differ, since a flatter band nearby can outweigh that state.", "The remaining notes are on the crystal's structure and ground state.", "The gap of an oxide of Zn, Cd, In or tetravalent Sn in r²SCAN+rVV10 is often half the real one."], "caution": "Some of these results are doubtful; see the notes after them.", "values": {"filled_shells": {"Cd 4d": {"electrons_per_atom": 9.9, "centre_eV": -5.95, "lower_mark_eV": -6.9, "upper_mark_eV": -3.9}, "O 2p": {"electrons_per_atom": 5.2, "centre_eV": -2.85, "lower_mark_eV": -6.7, "upper_mark_eV": -0.5}, "H 1s": {"electrons_per_atom": 0.3, "centre_eV": -5.61, "lower_mark_eV": -7.2, "upper_mark_eV": -3.0}}, "shares_within_0.3_eV_of_the_valence_band_top_percent": {"O 2p": 86, "Cd 4d": 12, "the rest": 1}, "shares_within_0.3_eV_of_the_conduction_band_bottom_percent": {"H 1s": 19, "O 2p": 3, "the rest": 78}, "shares_of_the_highest_filled_state_percent": {"O 2p": 88, "Cd 4d": 12, "the rest": 1}, "shares_of_the_lowest_empty_state_percent": {"H 1s": 19, "the rest": 81}}, "structure": {"cell": {"a": 3.502, "c": 4.568}, "sites": [["Cd", "1a", 0, 0, 0], ["O", "2d", "1/3", "2/3", 0.2418], ["H", "2d", "1/3", "2/3", 0.4532]], "relaxed_in": "r²SCAN+rVV10", "starting_structure": "a calculated one from the Materials Project"}, "ground_state": {"method": "r²SCAN+rVV10", "program": "our DFT code", "energy_above_hull_meV_per_atom": 0, "magnetic_order": "none"}, "notes_on_the_results": {"notes": ["The rest of the states lies in shells that aren't named, such as most elements' outer s, or in no orbital, as between the atoms. At the conduction-band bottom it is so large that the named shells are a poor description. Most metals' empty p shells aren't projected on, so their neighbours' counts and shares take in part of that weight."]}, "run_times": {"this_property": ["Our DFT code, r²SCAN+rVV10 single point with density of states (5 atoms, 384 k-points, 3,888-point k-mesh for the density of states): 10 s on 4 vCPUs (AMD EPYC)."]}}